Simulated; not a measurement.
{"formula": "Ni2CuZn", "space_group": "Cm", "property": "Bader charges", "method": {"name": "r²SCAN, with Bader's analysis of the density", "program": "our DFT code", "known_error": "In our tests on over 100 crystals, our DFT code's and VASP's mean charges of an element differed by 0.01 e in the median, and by about 0.3 e at most, in perchlorates, where our DFT code's match a calculation with all the electrons."}, "notes": ["A Bader charge is not an oxidation state: in a salt it's usually smaller, and in an alloy it also counts how the atoms share the space.", "Our own script averages the atoms' charges, and gives any maximum of the density on a bond between two like atoms of a non-metal or metalloid to those atoms.", "Electrons between the atoms, as in an electride, count as an atom's unless the density has a maximum there."], "caution": "The crystal's structure or ground state is in some doubt; see the notes after the results.", "structure": {"cell": {"a": 8.328, "b": 2.556, "c": 4.302, "beta": 101.12}, "sites": [["Ni", "2a", 0, 0, 0], ["Ni", "2a", 0.2549, 0, 0.7534], ["Cu", "2a", 0.5046, 0, 0.5099], ["Zn", "2a", 0.75, 0, 0.2478]], "relaxed_in": "r²SCAN", "starting_structure": "a calculated one from the Alexandria database"}, "values": {"mean_charges_e": {"Ni": -0.12, "Cu": -0.01, "Zn": 0.26}, "mean_basin_volumes_Å3": {"Ni": 11.4, "Cu": 11.2, "Zn": 10.9}}, "ground_state": {"method": "r²SCAN", "program": "our DFT code", "energy_above_hull_meV_per_atom": 53, "magnetic_order": "none"}, "notes_on_the_results": {"notes": ["The remaining notes are on the crystal's structure and ground state.", "Another structure of this formula, one from the Materials Project in space group Fm-3m, lies 31 meV per atom below the crystal."]}, "run_times": {"this_property": ["Our DFT code, r²SCAN single point with Bader charges (4 atoms, 5,120 k-points): 58 s on 16 vCPUs (Intel Xeon)."]}}